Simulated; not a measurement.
{"formula": "HfZrTiNi2Pd2As4", "space_group": "Pm", "property": "electric field gradients and quadrupole couplings", "method": {"name": "r²SCAN", "program": "our DFT code", "known_error": "In our tests on 74 crystals, 83 quadrupole couplings of various elements lay typically 10% from the measured ones, and within 25% four times in five, though small ones can be far off."}, "notes": ["The gradients are for atoms at rest. Vzz is the tensor's principal value of largest size. A coupling is the size of eQVzz/h, for the isotope's tabulated quadrupole moment Q (Stone, IAEA, INDC(NDS)-0833, 2021). A site's number counts its element's sites in the structure's order.", "Spin–orbit coupling is left out, which can move the gradients at and beside Hf. In our tests it moved some heavy elements' by next to nothing, and Bi's in Bi₂Se₃ by over half."], "caution": "Some of these results are doubtful; see the notes after them.", "values": {"sites": {"Hf": {"Vzz_1e21_V_per_m2": -7.3, "asymmetry": 0.55, "isotope": "177Hf", "quadrupole_coupling_size_MHz": 595, "highest_NQR_line_MHz": 123}, "Zr": {"Vzz_1e21_V_per_m2": 5.34, "asymmetry": 0.62, "isotope": "91Zr", "quadrupole_coupling_size_MHz": 22.7, "highest_NQR_line_MHz": 6.4}, "Ti": {"Vzz_1e21_V_per_m2": -2.36, "asymmetry": 0.58, "isotope": "49Ti", "quadrupole_coupling_size_MHz": 14.1, "highest_NQR_line_MHz": 2.91}, "Ni1": {"Vzz_1e21_V_per_m2": -1.4, "asymmetry": 0.38, "isotope": "61Ni", "quadrupole_coupling_size_MHz": 5.5, "highest_NQR_line_MHz": 2.82}, "Ni2": {"Vzz_1e21_V_per_m2": 3.06, "asymmetry": 0.04, "isotope": "61Ni", "quadrupole_coupling_size_MHz": 12.0, "highest_NQR_line_MHz": 5.99}, "Pd1": {"Vzz_1e21_V_per_m2": null}, "Pd2": {"Vzz_1e21_V_per_m2": null}, "As1": {"Vzz_1e21_V_per_m2": 12.7, "asymmetry": 0.82, "Vzz_axis": "at 54° to its shortest bond (to Ni)", "isotope": "75As", "quadrupole_coupling_size_MHz": 95.3, "highest_NQR_line_MHz": 52.8}, "As2": {"Vzz_1e21_V_per_m2": -2.65, "asymmetry": 0.56, "Vzz_axis": "along b", "isotope": "75As", "quadrupole_coupling_size_MHz": 19.9, "highest_NQR_line_MHz": 10.5}, "As3": {"Vzz_1e21_V_per_m2": 6.03, "asymmetry": 0.47, "Vzz_axis": "at 14° to its shortest bond (to Ni)", "isotope": "75As", "quadrupole_coupling_size_MHz": 45.4, "highest_NQR_line_MHz": 23.5}, "As4": {"Vzz_1e21_V_per_m2": 10.1, "asymmetry": 0.22, "Vzz_axis": "towards a neighbouring Pd", "isotope": "75As", "quadrupole_coupling_size_MHz": 75.7, "highest_NQR_line_MHz": 38.2}}}, "structure": {"cell": {"a": 6.441, "b": 3.826, "c": 7.366, "beta": 90.76}, "sites": [["Hf", "1a", 0, 0, 0], ["Zr", "1b", 0.0753, 0.5, 0.6112], ["Ti", "1a", 0.5111, 0, 0.1249], ["Ni", "1a", 0.9139, 0, 0.3582], ["Ni", "1b", 0.1556, 0.5, 0.2477], ["Pd", "1a", 0.3957, 0, 0.7342], ["Pd", "1b", 0.6942, 0.5, 0.871], ["As", "1a", 0.2976, 0, 0.4048], ["As", "1a", 0.7852, 0, 0.6614], ["As", "1b", 0.2932, 0.5, 0.9499], ["As", "1b", 0.7758, 0.5, 0.2144]], "relaxed_in": "r²SCAN", "starting_structure": "a calculated one from the Open Quantum Materials Database"}, "ground_state": {"method": "r²SCAN", "program": "our DFT code", "energy_above_hull_meV_per_atom": 9, "magnetic_order": "none"}, "notes_on_the_results": {"notes": ["In 10²¹ V/m², Vzz comes out as −3.34 (asymmetry 0.68) at Pd1 and +2.07 (asymmetry 0.52) at Pd2. That isn't given as a value, since it's what is left of large parts that cancel, on which our codes have disagreed.", "By Löwdin's projections, As1's p orbital along the axis of Vzz holds 1.20 electrons, and the two across it 1.32 each on average; As3's p orbital along the axis of Vzz holds 1.29 electrons, and the two across it 1.32 each on average; As4's p orbital along the axis of Vzz holds 1.22 electrons, and the two across it 1.32 each on average. These counts move charge from anions to cations, so they compare only between sites with like neighbours, and to about 0.03 electron. In our tests an imbalance of under 0.2 electron followed the gradient poorly.", "The gradient at Ni1 and Ni2 is less sure than the known error says. In our repeats of gradients over 0.3 × 10²¹ V/m² that passed our other checks, our DFT code's and VASP's sizes differed by over a quarter at 17 of 48 sites of Ni and 12 of 44 of Ir, against 4% of all others.", "At Hf, Zr, Ti, Ni1 and Ni2, a coarser mesh of k-points may change the gradient by up to a quarter, or by 0.04 × 10²¹ V/m² where it is small.", "Where the asymmetry is near 1, Vzz's sign and axis say little."]}, "run_times": {"this_property": ["Our DFT code, r²SCAN single point with electric field gradients, 2 runs (11 atoms): 37 s (480 k-points) and 45 s (1,008 k-points) on 16 vCPUs.", "Our DFT code, r²SCAN single point (11 atoms, 480 k-points): 41 s on 16 vCPUs (AMD EPYC).", "Together these used 33 vCPU-minutes."]}}